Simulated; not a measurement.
{"formula": "C6H16Cu2F4N2O6P2", "space_group": "P2_1/c", "property": "orbital make-up of the electronic states", "method": {"name": "r²SCAN+rVV10, with Löwdin's projections of the states", "program": "our DFT code", "known_error": "In our tests on 61 crystals, our DFT code and VASP agreed within 0.05 eV on a centre and 1 point on a share nine times in ten, but another choice of orbitals often changes a share by 10 to 60% of itself, and typically moves a centre by 0.1 eV, or by 0.3 for an early metal's d and 0.7 for a metal's p."}, "notes": ["Our DFT code projects the states on free atoms' orbitals, made orthogonal by Löwdin's method, and our own script averages over energy, so counts and shares are approximate.", "A shell's centre is the mean energy of the middle 80% of its filled states, over all its element's atoms, and its marks are the means around their 10% and 90% points. Its count includes its share of the bonds, so a formally empty shell has one too.", "What a shell has below the lowest energy that is counted, as in the 2s bands of N, O and F, is left out, so its count can be short.", "Energies are from the valence-band top, and states are counted down to −12 eV. A shell may have gaps between its marks, so its centre is a mean and needn't be a level. Weight in a distant band can pull a mark far out, and the centre too.", "The shares of the highest filled and the lowest empty state are means over any states that are degenerate with them. Those within 0.3 eV can differ, since a flatter band nearby can outweigh that state.", "The rest of the states lies in shells that aren't named, such as most elements' outer s, or in no orbital, as between the atoms. Most metals' empty p shells aren't projected on, so their neighbours' counts and shares take in part of that weight.", "The remaining notes are on the crystal's structure and ground state.", "r²SCAN binds monovalent Cu in oxides too weakly against divalent Cu and the metal, by about 0.1 eV for each Cu atom in our test against measurement. So it makes Cu₂O unstable against CuO and Cu, though the real one is stable.", "Without a U, the gap in r²SCAN+rVV10 of a compound with moments on an open d shell can be several times too narrow.", "r²SCAN+rVV10 can choose the wrong magnetic order, or give one to a crystal that really has none."], "caution": "The crystal's structure or ground state is in some doubt; see the notes after the results.", "structure": {"cell": {"a": 10.917, "b": 10.616, "c": 6.075, "beta": 101.16}, "sites": [["N", "4e", 0.236, 0.0299, 0.4062], ["H", "4e", 0.1813, 0.5353, 0.8053], ["H", "4e", 0.1953, 0.0473, 0.5428], ["H", "4e", 0.2308, 0.113, 0.313], ["H", "4e", 0.3605, 0.5982, 0.0864], ["H", "4e", 0.3729, 0.6217, 0.687], ["H", "4e", 0.3931, 0.1092, 0.7721], ["H", "4e", 0.4223, 0.0357, 0.1773], ["H", "4e", 0.4359, 0.1749, 0.5326], ["Cu", "4e", 0.0738, 0.1883, 0.8249], ["C", "4e", 0.366, 0.5137, 0.9851], ["C", "4e", 0.426, 0.5471, 0.7867], ["C", "4e", 0.439, 0.088, 0.6317], ["P", "4e", 0.1036, 0.6011, 0.3592], ["O", "4e", 0.0038, 0.6466, 0.1679], ["O", "4e", 0.0717, 0.6123, 0.5908], ["O", "4e", 0.1577, 0.0267, 0.8194], ["F", "4e", 0.1914, 0.2424, 0.1638], ["F", "4e", 0.2191, 0.6922, 0.3661]], "relaxed_in": "r²SCAN+rVV10", "starting_structure": "a measured one from the Crystallography Open Database"}, "values": {"filled_shells": {"N 2p": {"electrons_per_atom": 3.9, "centre_eV": -7.1, "lower_mark_eV": -9.3, "upper_mark_eV": -3.3}, "H 1s": {"electrons_per_atom": 0.6, "centre_eV": -5.67, "lower_mark_eV": -9.7, "upper_mark_eV": -2.5}, "Cu 3d": {"electrons_per_atom": 9.2, "centre_eV": -1.64, "lower_mark_eV": -4.4, "upper_mark_eV": -0.3}, "C 2p": {"electrons_per_atom": 3.0, "centre_eV": -4.88, "lower_mark_eV": -9.1, "upper_mark_eV": -2.4}, "P 3p": {"electrons_per_atom": 1.0, "centre_eV": -5.92, "lower_mark_eV": -7.8, "upper_mark_eV": -2.5}, "O 2p": {"electrons_per_atom": 5.1, "centre_eV": -3.57, "lower_mark_eV": -7.0, "upper_mark_eV": -1.2}, "F 2p": {"electrons_per_atom": 5.6, "centre_eV": -4.42, "lower_mark_eV": -7.7, "upper_mark_eV": -1.8}}, "shares_within_0.3_eV_of_the_valence_band_top_percent": {"Cu 3d": 60, "O 2p": 23, "F 2p": 12, "the rest": 4}, "shares_within_0.3_eV_of_the_conduction_band_bottom_percent": {"Cu 3d": 69, "O 2p": 18, "F 2p": 7, "P 3p": 1, "the rest": 5}, "shares_of_the_highest_filled_state_percent": {"Cu 3d": 73, "F 2p": 12, "O 2p": 11, "the rest": 4}, "shares_of_the_lowest_empty_state_percent": {"Cu 3d": 70, "O 2p": 16, "F 2p": 7, "P 3p": 2, "the rest": 6}, "other_spins_edge_below_the_valence_band_top_eV": 0.13, "other_spins_edge_above_the_conduction_band_bottom_eV": 3.11, "top_and_bottom_have_opposite_spins": false}, "ground_state": {"method": "r²SCAN+rVV10", "program": "our DFT code", "energy_above_hull_meV_per_atom": 73, "magnetic_order": "ferromagnetic", "kind_of_order_is_decided_in_this_method": false}, "notes_on_the_results": {"notes": ["The remaining notes are on the crystal's structure and ground state.", "The magnetic order is undecided, since the lowest states are too close to rank with confidence."]}, "run_times": {"this_property": ["Our DFT code, r²SCAN+rVV10 single point with density of states (76 atoms, 45 k-points, 360-point k-mesh for the density of states, spin-polarised): 7.3 min on 16 vCPUs (AMD EPYC)."]}}